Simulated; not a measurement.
{"formula": "Ni7Ge4", "space_group": "Imm2", "property": "orbital make-up of the electronic states", "method": {"name": "r²SCAN, with Löwdin's projections of the states", "program": "our DFT code", "known_error": "In our tests on 61 crystals, our DFT code and VASP agreed within 0.05 eV on a centre and 1 point on a share nine times in ten, but another choice of orbitals often changes a share by 10 to 60% of itself, and typically moves a centre by 0.1 eV, or by 0.3 for an early metal's d and 0.7 for a metal's p."}, "notes": ["Our DFT code projects the states on free atoms' orbitals, made orthogonal by Löwdin's method, and our own script averages over energy, so counts and shares are approximate.", "A shell's centre is the mean energy of the middle 80% of its filled states, over all its element's atoms, and its marks are the means around their 10% and 90% points. Its count includes its share of the bonds, so a formally empty shell has one too.", "Energies are from the Fermi level, and states are counted down to −12 eV, or −17 for Ge 4s and Ge 4p. A shell may have gaps between its marks, so its centre is a mean and needn't be a level. Weight in a distant band can pull a mark far out, and the centre too.", "Densities of states are of both spins, and are converged to about 5%, except beside narrow peaks and in dips. Those at the Fermi level are averaged over about 0.1 eV, so beside a steep edge they take in its tail.", "The rest of the states lies in shells that aren't named, such as most elements' outer s, or in no orbital, as between the atoms. Most metals' empty p shells aren't projected on, so their neighbours' counts and shares take in part of that weight."], "caution": "The crystal's structure or ground state is in some doubt; see the notes after the results.", "values": {"filled_shells": {"Ni 3d": {"electrons_per_atom": 8.9, "centre_eV": -2.22, "lower_mark_eV": -4.2, "upper_mark_eV": -0.9}, "Ge 4s": {"electrons_per_atom": 1.5, "centre_eV": -9.8, "lower_mark_eV": -11.8, "upper_mark_eV": -5.1}, "Ge 4p": {"electrons_per_atom": 3.0, "centre_eV": -4.57, "lower_mark_eV": -7.6, "upper_mark_eV": -1.6}}, "states_at_the_fermi_level_per_eV_per_atom": 0.52, "mean_states_per_eV_per_atom_in_ranges_from_the_fermi_level": {"−1.5 to 0 eV": 1.35, "−0.3 to 0 eV": 0.53, "0 to 0.3 eV": 0.46, "0 to 1.5 eV": 0.38}, "shares_at_the_fermi_level_percent": {"Ni 3d": 73, "Ge 4p": 20, "Ge 4s": 3, "the rest": 5}, "states_at_the_fermi_level_per_eV_per_atom_of_its_element": {"Ni 3d": 0.59, "Ge 4s": 0.036, "Ge 4p": 0.28}}, "structure": {"cell": {"a": 3.91, "b": 9.964, "c": 6.798}, "sites": [["Ni", "2a", 0, 0, 0], ["Ni", "4d", 0, 0.1245, 0.3368], ["Ni", "4d", 0, 0.2433, 0.6673], ["Ni", "4d", 0, 0.3778, 0.3288], ["Ge", "2a", 0, 0, 0.6512], ["Ge", "2b", 0, 0.5, 0.6939], ["Ge", "4d", 0, 0.2484, 0.0005]], "relaxed_in": "r²SCAN", "starting_structure": "a calculated one from the Materials Project"}, "ground_state": {"method": "r²SCAN", "program": "our DFT code", "energy_above_hull_meV_per_atom": 26, "magnetic_order": "none"}, "notes_on_the_results": {"notes": ["Within 1.5 eV of the Fermi level the density of states, per eV and atom and averaged over about 0.1 eV, is highest (2.99) at −1.25 eV. It stays above half of that from −1.93 to −1.02 eV, which reaches beyond those 1.5 eV. Within 1.5 eV of the Fermi level it is lowest (0.30) at +1.00 eV.", "The remaining notes are on the crystal's structure and ground state.", "Learned potentials relaxed some other structures of this formula and put them higher, and DFT didn't calculate them, so one may still be lower."]}, "run_times": {"this_property": ["Our DFT code, r²SCAN single point with density of states (11 atoms, 11×11×11 k-mesh, 19×19×19 k-mesh for the density of states): 2.7 min on 16 vCPUs (AMD EPYC)."]}}